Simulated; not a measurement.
{"formula": "TiPtSi", "space_group": "F-43m", "property": "orbital make-up of the electronic states", "method": {"name": "r²SCAN, with Löwdin's projections of the states", "program": "our DFT code", "known_error": "In our tests on 61 crystals, our DFT code and VASP agreed within 0.05 eV on a centre and 1 point on a share nine times in ten, but another choice of orbitals often changes a share by 10 to 60% of itself, and typically moves a centre by 0.1 eV, or by 0.3 for an early metal's d and 0.7 for a metal's p."}, "notes": ["Our DFT code projects the states on free atoms' orbitals, made orthogonal by Löwdin's method, and our own script averages over energy, so counts and shares are approximate.", "A shell's centre is the mean energy of the middle 80% of its filled states, over all its element's atoms, and its marks are the means around their 10% and 90% points. Its count includes its share of the bonds, so a formally empty shell has one too.", "Energies are from the valence-band top, and states are counted down to −12 eV, or −17 for Ti 3d and Si 3p. A shell may have gaps between its marks, so its centre is a mean and needn't be a level. Weight in a distant band can pull a mark far out, and the centre too.", "The shares of the highest filled and the lowest empty state are means over any states that are degenerate with them. Those within 0.3 eV can differ, since a flatter band nearby can outweigh that state.", "The rest of the states lies in shells that aren't named, such as most elements' outer s, or in no orbital, as between the atoms. Most metals' empty p shells aren't projected on, so their neighbours' counts and shares take in part of that weight.", "These states are calculated without spin–orbit coupling, which would split Pt 5d.", "The remaining notes are on the crystal's structure and ground state.", "In an intermetallic compound, boride, carbide or silicide of a transition metal, the gap in r²SCAN can be too wide as well as too narrow.", "With spin–orbit coupling a gap in r²SCAN is usually too narrow, so it needn't be nearer the real one than the gap without."], "caution": "The crystal's structure or ground state is in some doubt; see the notes after the results.", "values": {"filled_shells": {"Ti 3d": {"electrons_per_atom": 2.8, "centre_eV": -1.91, "lower_mark_eV": -5.5, "upper_mark_eV": -0.3}, "Pt 5d": {"electrons_per_atom": 8.8, "centre_eV": -4.36, "lower_mark_eV": -5.7, "upper_mark_eV": -2.7}, "Si 3p": {"electrons_per_atom": 3.2, "centre_eV": -3.0, "lower_mark_eV": -5.8, "upper_mark_eV": -0.5}}, "shares_within_0.3_eV_of_the_valence_band_top_percent": {"Ti 3d": 74, "Si 3p": 15, "Pt 5d": 4, "the rest": 7}, "shares_within_0.3_eV_of_the_conduction_band_bottom_percent": {"Ti 3d": 92, "Si 3p": 3, "Pt 5d": 1, "the rest": 4}, "shares_of_the_highest_filled_state_percent": {"Ti 3d": 88, "Si 3p": 4, "the rest": 8}, "shares_of_the_lowest_empty_state_percent": {"Ti 3d": 97, "the rest": 3}}, "structure": {"cell": {"a": 5.868}, "sites": [["Ti", "4a", 0, 0, 0], ["Pt", "4c", 0.25, 0.25, 0.25], ["Si", "4b", 0.5, 0.5, 0.5]], "relaxed_in": "r²SCAN", "starting_structure": "a calculated one from the Alexandria database"}, "ground_state": {"method": "r²SCAN", "program": "our DFT code", "energy_above_hull_meV_per_atom": 12, "magnetic_order": "none"}, "notes_on_the_results": {"notes": ["The remaining notes are on the crystal's structure and ground state.", "The crystal lies 12 meV per atom above another structure of this formula, one from the Materials Project in space group Pnma."]}, "run_times": {"this_property": ["Our DFT code, r²SCAN single point with density of states (3 atoms, 8×8×8 k-mesh, 16×16×16 k-mesh for the density of states): 9 s on 4 vCPUs (AMD EPYC)."]}}